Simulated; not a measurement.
{"formula": "Ca2Ti3O8", "space_group": "C2/m", "property": "phonon spectrum", "method": {"name": "harmonic phonons by finite displacements in r²SCAN", "program": "The DFT code for the forces and phonopy 4.13 for the interpolation, with our own scripts for the force constants and sums", "known_error": "In our tests of r²SCAN on insulators without moments, the highest optical frequency at Γ, without any longitudinal shift, was typically 1.3% from the measured one (91 crystals) and the entropy at 298 K 1.2% (62), with nine in ten within about 6 and 4%, but one soft polar mode was 30% too low."}, "notes": ["The force constants are from frozen waves at 6 distinct wavevectors, on a superlattice that is at least 10 Å across.", "The LO–TO splitting is from Born charges and ε∞ found by perturbation theory with r²SCAN.", "The optical frequencies at Γ are without the shift of the longitudinal modes.", "The sums over the modes are given whether or not the crystal survives to each temperature, and leave out anharmonicity and thermal expansion.", "An instability between the calculated wavevectors could be missed, as could a weak one to a uniform strain.", "The Debye temperature is that of a Debye spectrum with the same mean frequency, and can lie far from the usual one, which rests on the sound waves.", "Wavevectors q are in the reciprocal axes of the conventional cell.", "The remaining notes are on the crystal's structure and ground state.", "In a wide-gap oxide of Ti, V, Nb, Ta, Mo or W, the gap in r²SCAN is typically 0 to 15% below the measured edge of absorption, by our tests."], "caution": "Some of these results are doubtful; see the notes after them.", "structure": {"cell": {"a": 11.134, "b": 6.07, "c": 5.05, "beta": 110.51}, "sites": [["Ca", "4i", 0.2747, 0, 0.8382], ["Ti", "2a", 0, 0, 0], ["Ti", "4h", 0, 0.2662, 0.5], ["O", "4i", 0.0994, 0, 0.4054], ["O", "4i", 0.3965, 0, 0.548], ["O", "8j", 0.1037, 0.2201, 0.8933]], "relaxed_in": "r²SCAN", "starting_structure": "a calculated one from the Materials Project"}, "values": {"has_imaginary_modes": false, "highest_frequency_cm-1": 756, "optical_frequencies_at_gamma_cm-1": [83, 122, 131, 194, 195, 215, 215, 224, 227, 244, 254, 260, 297, 328, 330, 331, 350, 381, 392, 403, 421, 425, 427, 438, 452, 480, 507, 539, 545, 564, 592, 597, 613, 646, 685, 698], "highest_longitudinal_frequency_at_gamma_cm-1": 756, "frequencies_at_zone_boundary_cm-1": {"q = (1, 0, 1/2)": [66, 90, 110, 118, 128, 141, 167, 200, 204, 232, 234, 246, 255, 258, 274, 301, 301, 305, 342, 360, 361, 388, 412, 416, 420, 437, 469, 492, 514, 522, 545, 551, 578, 589, 635, 657, 662, 709, 728], "q = (0, 0, 1/2)": [68, 79, 108, 131, 132, 162, 180, 185, 214, 223, 232, 246, 256, 256, 278, 306, 308, 314, 345, 350, 361, 366, 412, 419, 427, 443, 457, 472, 534, 536, 544, 562, 569, 593, 642, 647, 655, 708, 720], "q = (1/2, 1/2, 0)": [71, 93, 104, 122, 154, 164, 195, 196, 204, 224, 232, 248, 248, 263, 284, 287, 328, 341, 345, 372, 386, 392, 419, 424, 429, 440, 441, 462, 520, 523, 541, 550, 575, 594, 639, 659, 679, 684, 724], "q = (1/2, 1/2, 1/2)": [73, 93, 127, 142, 148, 175, 186, 197, 204, 222, 247, 256, 262, 279, 301, 314, 328, 330, 335, 339, 357, 388, 392, 400, 412, 433, 442, 476, 510, 517, 546, 568, 575, 591, 637, 638, 678, 709, 720], "q = (1, 0, 0)": [84, 87, 92, 108, 143, 158, 169, 180, 190, 216, 229, 231, 237, 248, 301, 307, 318, 327, 340, 343, 377, 401, 407, 419, 427, 427, 429, 442, 475, 537, 538, 540, 557, 607, 614, 652, 687, 714, 735]}, "dispersion_cm-1": {"(ζ, 0, 0)": {"ζ = 0": [0, 0, 0, 83, 122, 131, 195, 195, 215, 215, 225, 227, 254, 260, 295, 297, 330, 331, 339, 379, 381, 392, 403, 421, 425, 427, 444, 452, 481, 507, 545, 557, 564, 592, 599, 646, 685, 698, 740], "ζ = 1/2*": [32, 63, 92, 114, 116, 133, 183, 189, 204, 206, 219, 230, 253, 258, 297, 303, 322, 336, 337, 360, 379, 400, 401, 419, 425, 429, 436, 446, 478, 515, 543, 558, 560, 594, 610, 650, 687, 706, 738], "ζ = 1": [84, 87, 92, 108, 143, 158, 169, 180, 190, 216, 229, 231, 237, 248, 301, 307, 318, 327, 340, 343, 377, 401, 407, 419, 427, 427, 429, 442, 475, 537, 538, 540, 557, 607, 614, 652, 687, 714, 735]}, "(0, ζ, 0)": {"ζ = 0": [0, 0, 0, 83, 121, 177, 194, 195, 215, 224, 227, 244, 254, 254, 260, 325, 328, 330, 350, 381, 392, 403, 409, 421, 427, 438, 452, 480, 501, 539, 545, 564, 592, 597, 613, 630, 685, 698, 740], "ζ = 1/2*": [69, 82, 106, 125, 158, 164, 187, 191, 221, 228, 231, 240, 243, 269, 282, 292, 326, 340, 345, 374, 381, 392, 419, 426, 431, 432, 446, 462, 520, 529, 536, 559, 570, 592, 644, 657, 673, 686, 726], "ζ = 1": [84, 87, 92, 108, 143, 158, 169, 180, 190, 216, 229, 231, 237, 248, 301, 307, 318, 327, 340, 343, 377, 401, 407, 419, 427, 427, 429, 442, 475, 537, 538, 540, 557, 607, 614, 652, 687, 714, 735]}, "(0, 0, ζ)": {"ζ = 0": [0, 0, 0, 83, 131, 135, 195, 214, 215, 215, 227, 243, 254, 260, 297, 321, 330, 331, 339, 381, 392, 403, 416, 421, 425, 427, 452, 459, 500, 507, 545, 564, 592, 595, 612, 646, 685, 698, 756], "ζ = 1/4*": [56, 73, 91, 126, 127, 143, 178, 192, 203, 216, 232, 246, 249, 267, 270, 323, 324, 332, 340, 343, 374, 400, 408, 424, 425, 443, 455, 459, 504, 522, 550, 560, 584, 598, 612, 653, 685, 700, 738], "ζ = 1/2": [68, 79, 108, 131, 132, 162, 180, 185, 214, 223, 232, 246, 256, 256, 278, 306, 308, 314, 345, 350, 361, 366, 412, 419, 427, 443, 457, 472, 534, 536, 544, 562, 569, 593, 642, 647, 655, 708, 720]}}, "density_of_states": {"bin_width_cm-1": 40, "percent_of_modes": [0, 2, 5, 7, 6, 9, 9, 5, 9, 6, 9, 5, 4, 6, 6, 3, 4, 4, 2]}, "mean_frequency_cm-1": 371, "mean_frequency_by_element_cm-1": {"Ca": 227, "Ti": 292, "O": 437}, "debye_temperature_of_the_mean_frequency_K": 713, "widest_gap_cm-1": 0, "zero_point_energy_meV_per_atom": 69.1, "vibrational_free_energy_meV_per_atom": {"50 K": 69, "100 K": 68, "200 K": 60, "298 K": 46, "600 K": -35, "1000 K": -197}, "vibrational_entropy_J_per_K_mol_atoms": {"50 K": 0.9, "100 K": 3.7, "200 K": 11.0, "298 K": 17.7, "600 K": 32.5, "1000 K": 44.7}, "isochoric_heat_capacity_J_per_K_mol_atoms": {"50 K": 2.1, "100 K": 6.7, "200 K": 14.5, "298 K": 18.8, "600 K": 23.1, "1000 K": 24.2}, "isochoric_specific_heat_at_298_K_J_per_g_K": 0.695, "mean_on_site_force_constant_N_per_m": {"Ca": 140, "Ti": 339, "O": 205}, "rms_displacement_along_one_axis_at_298_K_Å": null, "rms_displacement_along_one_axis_at_0_K_Å": null, "rms_displacement_by_axis_at_298_K_Å": null}, "ground_state": {"method": "r²SCAN", "program": "dft", "energy_above_hull_meV_per_atom": 9, "magnetic_order": "none"}, "notes_on_the_results": {"notes": ["No mode is imaginary at the wavevectors that were calculated. Between them the interpolation dips to 8i cm⁻¹ in a few modes, which is probably its own error. Calculated directly at q = (1/4, 0, 0), where it gave 7i, the lowest mode is 24 cm⁻¹.", "The zone's boundary is listed only where a wave doubles the cell. The softest mode there has 97% of its kinetic energy on Ti. Ti moves furthest.", "The spectrum has no gap wider than 6 cm⁻¹.", "The displacements are unsettled and may be far off, and the sums at 50 to 200 K are less sure than the rest, since they rest on the longest waves, which the interpolation makes too soft.", "The dispersion's lines are in the reciprocal axes of the conventional cell, and run from Γ up to the wave that doubles the primitive cell. A point with * is interpolated, which is least sure for the lowest branches, and can make a real mode imaginary. At ζ = 0 the longitudinal modes have their shift for that direction. Here the interpolation may well make the lowest modes too soft."]}, "run_times": {"this_property": ["r²SCAN single point, 28 runs (13 atoms): from 14 s to 41 s (both of those: 128 k-points) on 4 vCPUs (AMD EPYC), summing to 12 min.", "r²SCAN single point, 91 runs: from 11 s (26 atoms, 64 k-points) to 2.0 min (104 atoms, 24 k-points) on 16 vCPUs (AMD EPYC), summing to 46 min.", "r²SCAN DFPT permittivity and Born charges with their ground state (13 atoms, 60 k-points, further k-points of its own for the field's response): 29 s on 4 vCPUs (Intel Xeon Platinum 8375C).", "phonopy, phonon spectrum and thermal properties from given force constants (13 atoms): 7 s on 4 vCPUs (AMD EPYC).", "phonopy, phonon density of states from given force constants (13 atoms): 3 s on 4 vCPUs (AMD EPYC).", "phonopy, phonon dispersion from given force constants (13 atoms): 2 s on 4 vCPUs (AMD EPYC).", "Together these used 13 vCPU-hours."]}}